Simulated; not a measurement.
{"material": "amorphous Si₀.₆La₀.₄O₁.₈ on Ge", "family": "amorphous insulators on silicon, germanium and other cubic channels", "design": {"channel": "Ge", "host": "Si", "guest": "La", "share": 0.4, "nitrogen": 0}, "what": "one periodic stack of amorphous Si₀.₆La₀.₄O₁.₈ and Ge(001), with two interfaces", "formula": "La18Ge88O97Si27", "method": "A stack is periodic, with two abrupt interfaces on Ge(001), and has no native oxide, interlayer, hydrogen or fixed charge. The insulator has just enough extra anions to take the electrons of the faces' cut bonds. The insulator was melted and quenched between the faces by the learned potential PET-MAD, with every mass set to 25 u, under restraints that keep the channel whole, its back bonds free of anions, the anions apart and the film unpolarised. Then r²SCAN relaxed it for up to about eight steps at one k-point, with the channel's inner planes held, and lined up the two sides by the potentials at their atoms. The insulator's edges are medians over 6 cells of the glass alone, which PET-MAD quenched and r²SCAN relaxed. They are from PBE0 with 1/ε∞ of exact exchange, in one snapshot of PET-MAD's zero-point and 300 K vibrations. The channel's edges are HSE06's at r²SCAN's lattice, with the valence edge raised as spin–orbit coupling raises r²SCAN's. The code is our DFT code, but for the channel's lattice and spin–orbit shift and the glass's ε∞, which are VASP's.", "check_against_measurements": {"summary": "This method failed its check, against internal photoemission from one group on 12 channels and photoemission from seven groups on silicon. Between channels, a change in the insulator's conduction edge over the channel's valence edge was 0.68 eV off (root mean square), where 0.5 was allowed and predicting no change gives 0.70. A change of insulator was 0.69 eV off for electrons, against 0.64, and 0.87 for holes, against 0.92. Without silica, both were about twice as far off as predicting no change. Against internal photoemission, the conduction edges of insulators other than silica lay 0.5 eV too low on silicon, on average, and 0.5 eV too high on germanium. Barriers for holes were 0.7 eV too high on average, and Al₂O₃'s and HfO₂'s on silicon 0.9 to 2.3 eV too high. Nine of the alloy channels weren't compared, SiGe among them. The channel's gap, which the barrier for electrons subtracts, is unchecked, as are the density, the permittivity and the bonds.", "properties": {}}, "caveats": ["The potential feels no long-range field, and it sets where the ions near the interface end up, and so the interface's dipole. Melting eight pairs again in r²SCAN moved their mean barriers by up to 0.7 eV, and the standard errors leave that out.", "A stack has a gap if r²SCAN gives it over 0.3 eV at its one k-point. The others are averaged in, and the mean is unsound if they are the majority.", "By our own rule, a cell is partly crystallised if its cations' strongest Bragg peak is over half a perfect crystal's. Glassy ones have 0.15 to 0.4 of it, and some lie between.", "The hybrid's gaps of these glasses can miss those of real films by about 2 eV either way. Silica's is 9.9 eV against a measured 8.9 (Afanas'ev and Stesmans, 2000)."], "this_stack": {"electron_barrier_ev": 3.704, "hole_barrier_ev": 3.032, "r2scan_gap_at_one_k_point_ev": 0.862}, "mean_of_all_stacks": {"electron_barrier_ev": 3.525, "hole_barrier_ev": 3.211, "percent_with_a_gap": 100.0}, "partly_crystallised": false, "strongest_bragg_peak_of_the_cations": 0.178, "mean_atom_of_the_channel_faces": {"bonds_to_insulator_anions": 2.062, "bonds_to_insulator_cations": 0.0, "bonds_along_the_face": 0.0, "share_with_under_four_bonds": 0.0}, "largest_force_left_ev_angstrom": 0.121, "quench_ps": 13.8, "structure_from_learned_potential": {"lattice_angstrom": [[11.361, 0.0, 0.0], [0.0, 11.361, 0.0], [0.0, 0.0, 32.763]], "sites_fractional": [["Ge", 0.0331, 0.0136, 0.423], ["Ge", 0.2374, 0.2219, 0.4387], ["Ge", 0.979, 0.4723, 0.4436], ["Ge", 0.2802, 0.7718, 0.4293], ["Ge", 0.5021, 0.9837, 0.4391], ["Ge", 0.7765, 0.2625, 0.4308], ["Ge", 0.5331, 0.5259, 0.4333], ["Ge", 0.7478, 0.7334, 0.4309], ["Ge", 0.127, 0.3746, 0.3974], ["Ge", 0.3897, 0.1278, 0.395], ["Ge", 0.1409, 0.8709, 0.3835], ["Ge", 0.3885, 0.6249, 0.3894], ["Ge", 0.6351, 0.3789, 0.391], ["Ge", 0.8857, 0.1301, 0.3868], ["Ge", 0.6338, 0.8775, 0.3912], ["Ge", 0.8856, 0.6129, 0.3926], ["Ge", 0.0096, 0.2585, 0.3468], ["Ge", 0.2619, 0.0093, 0.3464], ["Ge", 0.0007, 0.7464, 0.3475], ["Ge", 0.2508, 0.4999, 0.3503], ["Ge", 0.505, 0.2546, 0.3491], ["Ge", 0.7537, 0.0034, 0.3472], ["Ge", 0.505, 0.7555, 0.3465], ["Ge", 0.7549, 0.5022, 0.3467], ["Ge", 0.125, 0.125, 0.3034], ["Ge", 0.375, 0.375, 0.3034], ["Ge", 0.125, 0.625, 0.3034], ["Ge", 0.375, 0.875, 0.3034], ["Ge", 0.625, 0.125, 0.3034], ["Ge", 0.875, 0.375, 0.3034], ["Ge", 0.625, 0.625, 0.3034], ["Ge", 0.875, 0.875, 0.3034], ["Ge", 0.0, 0.0, 0.2601], ["Ge", 0.25, 0.25, 0.2601], ["Ge", 0.0, 0.5, 0.2601], ["Ge", 0.25, 0.75, 0.2601], ["Ge", 0.5, 0.0, 0.2601], ["Ge", 0.75, 0.25, 0.2601], ["Ge", 0.5, 0.5, 0.2601], ["Ge", 0.75, 0.75, 0.2601], ["Ge", 0.125, 0.375, 0.2167], ["Ge", 0.375, 0.125, 0.2167], ["Ge", 0.125, 0.875, 0.2167], ["Ge", 0.375, 0.625, 0.2167], ["Ge", 0.625, 0.375, 0.2167], ["Ge", 0.875, 0.125, 0.2167], ["Ge", 0.625, 0.875, 0.2167], ["Ge", 0.875, 0.625, 0.2167], ["Ge", 0.0, 0.25, 0.1734], ["Ge", 0.25, 0.0, 0.1734], ["Ge", 0.0, 0.75, 0.1734], ["Ge", 0.25, 0.5, 0.1734], ["Ge", 0.5, 0.25, 0.1734], ["Ge", 0.75, 0.0, 0.1734], ["Ge", 0.5, 0.75, 0.1734], ["Ge", 0.75, 0.5, 0.1734], ["Ge", 0.125, 0.125, 0.13], ["Ge", 0.375, 0.375, 0.13], ["Ge", 0.125, 0.625, 0.13], ["Ge", 0.375, 0.875, 0.13], ["Ge", 0.625, 0.125, 0.13], ["Ge", 0.875, 0.375, 0.13], ["Ge", 0.625, 0.625, 0.13], ["Ge", 0.875, 0.875, 0.13], ["Ge", 0.9949, 0.0045, 0.0879], ["Ge", 0.2576, 0.2457, 0.0851], ["Ge", 0.999, 0.5036, 0.0853], ["Ge", 0.2507, 0.75, 0.0844], ["Ge", 0.4989, 0.0016, 0.0846], ["Ge", 0.7459, 0.2525, 0.0847], ["Ge", 0.5021, 0.4982, 0.0864], ["Ge", 0.7622, 0.7404, 0.0883], ["Ge", 0.13, 0.3782, 0.0459], ["Ge", 0.3883, 0.134, 0.0359], ["Ge", 0.1291, 0.8931, 0.0451], ["Ge", 0.3783, 0.6208, 0.0416], ["Ge", 0.6114, 0.366, 0.0397], ["Ge", 0.8714, 0.1227, 0.0421], ["Ge", 0.6345, 0.8657, 0.0502], ["Ge", 0.8843, 0.6297, 0.0382], ["Ge", 0.0129, 0.2442, 0.0049], ["Ge", 0.2206, 0.0369, 0.998], ["Ge", 0.0024, 0.7895, 0.9976], ["Ge", 0.2713, 0.474, 0.9997], ["Ge", 0.4814, 0.27, 0.9784], ["Ge", 0.7667, 0.9659, 0.0033], ["Ge", 0.5269, 0.7357, 0.0047], ["Ge", 0.7216, 0.5201, 0.0017], ["O", 0.8833, 0.0811, 0.7702], ["La", 0.0027, 0.4615, 0.5579], ["O", 0.6744, 0.9938, 0.9606], ["O", 0.8623, 0.3252, 0.5814], ["Si", 0.809, 0.5676, 0.8195], ["O", 0.4431, 0.7717, 0.6077], ["Si", 0.1245, 0.5311, 0.9215], ["Si", 0.7272, 0.8677, 0.654], ["Si", 0.217, 0.5389, 0.6358], ["O", 0.8499, 0.9185, 0.6742], ["O", 0.9482, 0.5875, 0.8246], ["O", 0.461, 0.002, 0.5947], ["O", 0.1225, 0.5872, 0.6019], ["O", 0.4693, 0.4997, 0.479], ["La", 0.9854, 0.788, 0.7996], ["O", 0.593, 0.3809, 0.8328], ["La", 0.0651, 0.1024, 0.7497], ["O", 0.929, 0.3167, 0.9671], ["O", 0.8819, 0.0968, 0.85], ["La", 0.665, 0.3511, 0.61], ["O", 0.3969, 0.3505, 0.8745], ["O", 0.3799, 0.8868, 0.4519], ["O", 0.8805, 0.387, 0.89], ["O", 0.7986, 0.9908, 0.5105], ["Si", 0.7109, 0.704, 0.7349], ["O", 0.8498, 0.7476, 0.7297], ["Si", 0.4744, 0.0919, 0.8959], ["Si", 0.4867, 0.2868, 0.8444], ["Si", 0.3386, 0.2276, 0.7665], ["O", 0.2439, 0.9705, 0.7208], ["O", 0.865, 0.814, 0.8525], ["Si", 0.4776, 0.8181, 0.759], ["La", 0.4894, 0.6443, 0.66], ["O", 0.1582, 0.5504, 0.7411], ["Si", 0.1459, 0.8937, 0.9177], ["La", 0.9046, 0.1481, 0.5619], ["O", 0.2745, 0.2465, 0.4907], ["O", 0.872, 0.8665, 0.9796], ["O", 0.801, 0.429, 0.8054], ["O", 0.2041, 0.7503, 0.4748], ["O", 0.9904, 0.534, 0.9421], ["O", 0.2435, 0.9188, 0.5984], ["O", 0.7063, 0.978, 0.8146], ["La", 0.0183, 0.3738, 0.8378], ["O", 0.4425, 0.995, 0.6733], ["O", 0.0703, 0.2625, 0.5358], ["Si", 0.018, 0.0608, 0.8582], ["O", 0.0182, 0.8953, 0.7344], ["O", 0.3444, 0.565, 0.544], ["O", 0.2187, 0.5585, 0.958], ["Si", 0.3746, 0.4496, 0.5689], ["O", 0.0179, 0.5197, 0.4914], ["La", 0.4895, 0.6764, 0.5198], ["La", 0.0087, 0.7689, 0.6024], ["O", 0.4418, 0.1503, 0.9406], ["O", 0.4134, 0.7413, 0.7246], ["Si", 0.3756, 0.0181, 0.7157], ["O", 0.6684, 0.6937, 0.5488], ["O", 0.1262, 0.6238, 0.8855], ["La", 0.5799, 0.5057, 0.9007], ["O", 0.3487, 0.4898, 0.6175], ["O", 0.272, 0.3451, 0.5633], ["O", 0.5667, 0.0095, 0.4889], ["La", 0.8793, 0.7173, 0.9075], ["O", 0.3712, 0.8573, 0.5378], ["O", 0.2677, 0.6473, 0.6625], ["O", 0.0698, 0.9889, 0.8184], ["O", 0.0676, 0.3282, 0.7657], ["O", 0.2889, 0.3486, 0.7455], ["O", 0.7497, 0.6533, 0.7857], ["Si", 0.6019, 0.892, 0.9354], ["O", 0.8225, 0.7824, 0.4752], ["O", 0.7764, 0.4938, 0.9507], ["O", 0.1236, 0.1563, 0.9788], ["O", 0.4708, 0.6375, 0.8714], ["O", 0.19, 0.7725, 0.7952], ["O", 0.2362, 0.1386, 0.6376], ["La", 0.3436, 0.3022, 0.6633], ["O", 0.2234, 0.8453, 0.8808], ["O", 0.6611, 0.5785, 0.7172], ["O", 0.505, 0.3991, 0.5703], ["O", 0.8744, 0.6178, 0.5821], ["La", 0.1982, 0.9186, 0.5091], ["O", 0.0193, 0.7578, 0.6725], ["O", 0.2311, 0.1104, 0.5555], ["Si", 0.7949, 0.0857, 0.8089], ["O", 0.7734, 0.7915, 0.6144], ["O", 0.614, 0.6222, 0.9808], ["O", 0.6283, 0.6487, 0.451], ["La", 0.2833, 0.9511, 0.8202], ["O", 0.3485, 0.0815, 0.8733], ["Si", 0.6359, 0.4351, 0.7074], ["Si", 0.5238, 0.0496, 0.6362], ["La", 0.29, 0.6377, 0.8416], ["La", 0.1994, 0.7401, 0.7202], ["O", 0.2018, 0.4557, 0.8125], ["Si", 0.1734, 0.4275, 0.7641], ["Si", 0.8959, 0.4223, 0.936], ["O", 0.6918, 0.1489, 0.5483], ["O", 0.2416, 0.1413, 0.7856], ["Si", 0.8909, 0.8849, 0.4989], ["O", 0.6606, 0.5768, 0.6186], ["O", 0.7259, 0.2116, 0.804], ["O", 0.4981, 0.8306, 0.9627], ["O", 0.7126, 0.1724, 0.468], ["O", 0.6516, 0.9817, 0.6407], ["O", 0.5537, 0.1778, 0.8677], ["O", 0.685, 0.7964, 0.9139], ["Si", 0.9336, 0.8333, 0.7016], ["O", 0.5729, 0.3553, 0.9488], ["O", 0.6185, 0.7936, 0.7589], ["Si", 0.6884, 0.3442, 0.7965], ["O", 0.338, 0.3486, 0.974], ["O", 0.0701, 0.7947, 0.946], ["O", 0.6657, 0.7771, 0.6858], ["O", 0.0926, 0.1815, 0.864], ["O", 0.9909, 0.9481, 0.47], ["O", 0.5299, 0.1899, 0.6376], ["O", 0.8737, 0.3579, 0.4574], ["O", 0.1778, 0.4199, 0.6582], ["Si", 0.7379, 0.6628, 0.5897], ["Si", 0.6828, 0.0826, 0.5055], ["O", 0.7255, 0.3766, 0.6765], ["O", 0.9754, 0.8501, 0.5367], ["Si", 0.1882, 0.0567, 0.6021], ["O", 0.1378, 0.3994, 0.9037], ["O", 0.4524, 0.9596, 0.753], ["O", 0.5365, 0.9628, 0.8981], ["O", 0.4387, 0.799, 0.8063], ["O", 0.6337, 0.3711, 0.7524], ["O", 0.3867, 0.1623, 0.7242], ["La", 0.6435, 0.8032, 0.8388], ["Si", 0.3849, 0.8832, 0.5863], ["O", 0.5058, 0.4384, 0.6856], ["Si", 0.2114, 0.2433, 0.5355], ["O", 0.4403, 0.2459, 0.7998], ["O", 0.2304, 0.9715, 0.9485], ["O", 0.1494, 0.0916, 0.4499], ["La", 0.2425, 0.2311, 0.9112], ["O", 0.0477, 0.0337, 0.5987], ["O", 0.7396, 0.599, 0.8617], ["O", 0.0399, 0.979, 0.8993]]}, "structure_after_r2scan": {"lattice_angstrom": [[11.361, 0.0, 0.0], [0.0, 11.361, 0.0], [0.0, 0.0, 32.763]], "sites_fractional": [["Ge", 0.0264, 0.0048, 0.4202], ["Ge", 0.2212, 0.2146, 0.4397], ["Ge", 0.972, 0.4715, 0.4434], ["Ge", 0.2768, 0.77, 0.4277], ["Ge", 0.4971, 0.9771, 0.4338], ["Ge", 0.765, 0.2648, 0.43], ["Ge", 0.5256, 0.5218, 0.4315], ["Ge", 0.7372, 0.7324, 0.4316], ["Ge", 0.1189, 0.37, 0.3977], ["Ge", 0.3821, 0.129, 0.3963], ["Ge", 0.1413, 0.8714, 0.3812], ["Ge", 0.3826, 0.6211, 0.3882], ["Ge", 0.6315, 0.3803, 0.3891], ["Ge", 0.8763, 0.1264, 0.3886], ["Ge", 0.6312, 0.8729, 0.3887], ["Ge", 0.8816, 0.616, 0.394], ["Ge", 0.0031, 0.2532, 0.3472], ["Ge", 0.2627, 0.0103, 0.3453], ["Ge", 0.9988, 0.745, 0.3468], ["Ge", 0.2462, 0.4957, 0.3493], ["Ge", 0.5013, 0.2528, 0.3485], ["Ge", 0.7512, 0.0008, 0.3461], ["Ge", 0.5011, 0.7512, 0.3455], ["Ge", 0.7551, 0.5038, 0.3462], ["Ge", 0.125, 0.125, 0.3034], ["Ge", 0.375, 0.375, 0.3034], ["Ge", 0.125, 0.625, 0.3034], ["Ge", 0.375, 0.875, 0.3034], ["Ge", 0.625, 0.125, 0.3034], ["Ge", 0.875, 0.375, 0.3034], ["Ge", 0.625, 0.625, 0.3034], ["Ge", 0.875, 0.875, 0.3034], ["Ge", 0.0, 0.0, 0.2601], ["Ge", 0.25, 0.25, 0.2601], ["Ge", 0.0, 0.5, 0.2601], ["Ge", 0.25, 0.75, 0.2601], ["Ge", 0.5, 0.0, 0.2601], ["Ge", 0.75, 0.25, 0.2601], ["Ge", 0.5, 0.5, 0.2601], ["Ge", 0.75, 0.75, 0.2601], ["Ge", 0.125, 0.375, 0.2167], ["Ge", 0.375, 0.125, 0.2167], ["Ge", 0.125, 0.875, 0.2167], ["Ge", 0.375, 0.625, 0.2167], ["Ge", 0.625, 0.375, 0.2167], ["Ge", 0.875, 0.125, 0.2167], ["Ge", 0.625, 0.875, 0.2167], ["Ge", 0.875, 0.625, 0.2167], ["Ge", 0.0, 0.25, 0.1734], ["Ge", 0.25, 0.0, 0.1734], ["Ge", 0.0, 0.75, 0.1734], ["Ge", 0.25, 0.5, 0.1734], ["Ge", 0.5, 0.25, 0.1734], ["Ge", 0.75, 0.0, 0.1734], ["Ge", 0.5, 0.75, 0.1734], ["Ge", 0.75, 0.5, 0.1734], ["Ge", 0.125, 0.125, 0.13], ["Ge", 0.375, 0.375, 0.13], ["Ge", 0.125, 0.625, 0.13], ["Ge", 0.375, 0.875, 0.13], ["Ge", 0.625, 0.125, 0.13], ["Ge", 0.875, 0.375, 0.13], ["Ge", 0.625, 0.625, 0.13], ["Ge", 0.875, 0.875, 0.13], ["Ge", 0.9921, 0.0047, 0.0878], ["Ge", 0.2521, 0.2487, 0.0846], ["Ge", 0.995, 0.5063, 0.0858], ["Ge", 0.2468, 0.7506, 0.0853], ["Ge", 0.4939, 0.0051, 0.0855], ["Ge", 0.7419, 0.256, 0.0858], ["Ge", 0.4999, 0.4984, 0.087], ["Ge", 0.758, 0.7449, 0.0888], ["Ge", 0.1184, 0.3778, 0.0449], ["Ge", 0.3774, 0.1305, 0.035], ["Ge", 0.1189, 0.8853, 0.0448], ["Ge", 0.3698, 0.6183, 0.0429], ["Ge", 0.602, 0.3612, 0.0404], ["Ge", 0.8609, 0.1222, 0.0433], ["Ge", 0.6239, 0.8668, 0.0515], ["Ge", 0.875, 0.6303, 0.0385], ["Ge", 0.9996, 0.2405, 0.005], ["Ge", 0.2078, 0.0296, 0.9989], ["Ge", 0.9829, 0.7922, 0.9978], ["Ge", 0.2604, 0.4744, 0.0001], ["Ge", 0.4621, 0.264, 0.9784], ["Ge", 0.7497, 0.9698, 0.0045], ["Ge", 0.5155, 0.7352, 0.0071], ["Ge", 0.708, 0.5206, 0.0066], ["O", 0.8576, 0.0874, 0.772], ["La", 0.9677, 0.463, 0.5582], ["O", 0.6583, 0.9926, 0.9613], ["O", 0.8315, 0.325, 0.5826], ["Si", 0.7759, 0.573, 0.8179], ["O", 0.411, 0.7803, 0.6105], ["Si", 0.1055, 0.5263, 0.9273], ["Si", 0.6919, 0.87, 0.6533], ["Si", 0.18, 0.5439, 0.636], ["O", 0.8158, 0.9228, 0.6718], ["O", 0.9133, 0.5995, 0.8267], ["O", 0.4259, 0.0116, 0.5964], ["O", 0.0856, 0.5934, 0.6019], ["O", 0.4588, 0.4949, 0.4766], ["La", 0.9464, 0.8062, 0.7985], ["O", 0.5662, 0.3797, 0.8352], ["La", 0.0346, 0.1179, 0.7484], ["O", 0.9161, 0.2983, 0.9634], ["O", 0.8537, 0.1052, 0.8521], ["La", 0.6382, 0.3574, 0.6156], ["O", 0.3721, 0.3408, 0.8769], ["O", 0.3833, 0.8768, 0.4492], ["O", 0.8706, 0.4286, 0.894], ["O", 0.8072, 0.0172, 0.4907], ["Si", 0.6771, 0.7132, 0.7345], ["O", 0.8163, 0.7572, 0.7287], ["Si", 0.452, 0.0853, 0.8964], ["Si", 0.4612, 0.2822, 0.8454], ["Si", 0.3105, 0.2359, 0.767], ["O", 0.2098, 0.9815, 0.7217], ["O", 0.8396, 0.8176, 0.8551], ["Si", 0.4449, 0.8235, 0.7611], ["La", 0.4525, 0.6483, 0.6611], ["O", 0.1286, 0.558, 0.7405], ["Si", 0.1189, 0.8966, 0.9183], ["La", 0.8813, 0.1452, 0.563], ["O", 0.2474, 0.2489, 0.4915], ["O", 0.8555, 0.8725, 0.983], ["O", 0.7722, 0.4338, 0.8052], ["O", 0.213, 0.7451, 0.4753], ["O", 0.9849, 0.522, 0.9561], ["O", 0.2126, 0.9209, 0.5964], ["O", 0.6832, 0.9825, 0.8153], ["La", 0.0006, 0.3898, 0.8406], ["O", 0.412, 0.9972, 0.6757], ["O", 0.0366, 0.2668, 0.5335], ["Si", 0.9913, 0.0713, 0.8596], ["O", 0.9842, 0.9063, 0.7324], ["O", 0.3322, 0.5568, 0.5415], ["O", 0.2126, 0.5624, 0.9582], ["Si", 0.3436, 0.4466, 0.5705], ["O", 0.0017, 0.5225, 0.4914], ["La", 0.4579, 0.6812, 0.5142], ["La", 0.9701, 0.7749, 0.6019], ["O", 0.421, 0.1455, 0.9409], ["O", 0.3793, 0.7476, 0.7267], ["Si", 0.3428, 0.0257, 0.7172], ["O", 0.628, 0.6953, 0.5482], ["O", 0.0822, 0.6135, 0.8899], ["La", 0.5485, 0.5056, 0.9022], ["O", 0.3114, 0.5014, 0.6165], ["O", 0.233, 0.3497, 0.5637], ["O", 0.5675, 0.002, 0.4819], ["La", 0.8656, 0.6866, 0.9012], ["O", 0.3505, 0.8644, 0.5382], ["O", 0.2308, 0.6513, 0.6632], ["O", 0.0398, 0.9982, 0.8198], ["O", 0.0411, 0.34, 0.7682], ["O", 0.2636, 0.36, 0.748], ["O", 0.7214, 0.6612, 0.7843], ["Si", 0.5872, 0.888, 0.9368], ["O", 0.7923, 0.7864, 0.4789], ["O", 0.7625, 0.4857, 0.957], ["O", 0.1134, 0.152, 0.9813], ["O", 0.4283, 0.6281, 0.8761], ["O", 0.1522, 0.7826, 0.795], ["O", 0.2122, 0.1405, 0.6365], ["La", 0.3174, 0.3072, 0.6596], ["O", 0.1888, 0.8416, 0.8807], ["O", 0.624, 0.5868, 0.7184], ["O", 0.4622, 0.3774, 0.5797], ["O", 0.8383, 0.6242, 0.5794], ["La", 0.1765, 0.9135, 0.5091], ["O", 0.9852, 0.7643, 0.6712], ["O", 0.1921, 0.1124, 0.555], ["Si", 0.7691, 0.0928, 0.8105], ["O", 0.7359, 0.7937, 0.6134], ["O", 0.6021, 0.6206, 0.9843], ["O", 0.6153, 0.648, 0.4486], ["La", 0.2497, 0.9587, 0.8186], ["O", 0.3252, 0.0718, 0.8745], ["Si", 0.6051, 0.443, 0.7095], ["Si", 0.4909, 0.0531, 0.6382], ["La", 0.2533, 0.6519, 0.8449], ["La", 0.1657, 0.7486, 0.7204], ["O", 0.1745, 0.4728, 0.8132], ["Si", 0.147, 0.4385, 0.7649], ["Si", 0.8844, 0.423, 0.942], ["O", 0.6831, 0.1185, 0.5452], ["O", 0.2113, 0.1516, 0.786], ["Si", 0.8787, 0.8915, 0.4927], ["O", 0.6284, 0.5784, 0.6182], ["O", 0.6965, 0.216, 0.8042], ["O", 0.4837, 0.8303, 0.9656], ["O", 0.6794, 0.199, 0.4684], ["O", 0.6169, 0.9832, 0.6403], ["O", 0.5288, 0.1709, 0.8671], ["O", 0.6652, 0.7892, 0.9152], ["Si", 0.9002, 0.8413, 0.7001], ["O", 0.5545, 0.3513, 0.9504], ["O", 0.5862, 0.8026, 0.7596], ["Si", 0.6586, 0.3488, 0.7974], ["O", 0.3209, 0.3462, 0.9752], ["O", 0.0431, 0.7972, 0.946], ["O", 0.6316, 0.7818, 0.686], ["O", 0.0642, 0.1936, 0.8642], ["O", 0.9861, 0.9033, 0.4594], ["O", 0.5042, 0.1924, 0.6414], ["O", 0.8643, 0.3595, 0.4554], ["O", 0.1452, 0.4213, 0.6569], ["Si", 0.7009, 0.6659, 0.5884], ["Si", 0.6762, 0.084, 0.4984], ["O", 0.7021, 0.3857, 0.681], ["O", 0.9523, 0.8775, 0.5347], ["Si", 0.1577, 0.058, 0.6024], ["O", 0.1216, 0.3969, 0.9084], ["O", 0.4141, 0.9653, 0.7559], ["O", 0.5189, 0.9585, 0.8996], ["O", 0.4079, 0.8024, 0.8087], ["O", 0.5973, 0.3805, 0.7547], ["O", 0.3557, 0.1702, 0.7245], ["La", 0.6203, 0.8115, 0.8412], ["Si", 0.3569, 0.8895, 0.587], ["O", 0.4791, 0.4408, 0.6848], ["Si", 0.1774, 0.2464, 0.5352], ["O", 0.4143, 0.2467, 0.8003], ["O", 0.211, 0.9659, 0.9492], ["O", 0.1328, 0.0834, 0.4517], ["La", 0.2192, 0.2244, 0.9124], ["O", 0.0173, 0.0339, 0.6032], ["O", 0.7013, 0.6013, 0.8594], ["O", 0.0227, 0.994, 0.9011]]}, "definitions": "The barrier for holes is the channel's valence edge less the insulator's, and that for electrons is the insulator's conduction edge less the channel's. By our own rule, the glass's valence edge passes over one filled level for every 20 anions, which in oxides usually puts it 0.2 to 0.7 eV under the highest, and with nitrogen can put it further. Its conduction edge passes over up to as many empty levels that are spread over fewer than ten atoms.", "run_times": ["r²SCAN and HSE06 on the channel's crystal in our DFT code (8 atoms): 44 s on 16 vCPUs (Intel Xeon).", "melt, quench and vibrations of the glass with PET-MAD, 6 runs (112 atoms): 1,949 to 2,708 s each on 4 vCPUs (AMD EPYC).", "r²SCAN relaxation of the glass in our DFT code, 6 runs (112 atoms): 209 to 543 s each on 16 vCPUs (AMD EPYC).", "levels of the glass in our DFT code, once with HSE06 and twice with dielectric-dependent PBE0, 6 runs (112 atoms): 307 to 638 s each on 16 vCPUs (AMD EPYC).", "melt and quench of the insulator on the channel with PET-MAD, 10 runs (230 atoms): 713 to 1,397 s each on 16 vCPUs (AMD EPYC).", "r²SCAN relaxation of the stack in our DFT code, 10 runs (230 atoms): 295 to 746 s each on 16 vCPUs (AMD EPYC, Intel Xeon)."]}